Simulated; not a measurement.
{"formula": "Sr2Ca2Mn3FeO12", "space_group": "Pm", "property": "Bader charges", "method": {"name": "r²SCAN+U (U = 1.7 eV on Mn and 2.5 eV on Fe), with Bader's analysis of the density", "program": "our DFT code", "known_error": "In our tests on over 100 crystals, our DFT code's and VASP's mean charges of an element differed by 0.01 e in the median, and by about 0.3 e at most, in perchlorates, where our DFT code's match a calculation with all the electrons."}, "notes": ["A Bader charge is not an oxidation state: in a salt it's usually smaller, and in an alloy it also counts how the atoms share the space.", "Our own script averages the atoms' charges, and gives any maximum of the density on a bond between two like atoms of a non-metal or metalloid to those atoms.", "Electrons between the atoms, as in an electride, count as an atom's unless the density has a maximum there.", "The remaining notes are on the crystal's structure and ground state.", "r²SCAN+U can choose the wrong magnetic order, or give one to a crystal that really has none."], "caution": "The crystal's structure or ground state is in some doubt; see the notes after the results.", "structure": {"cell": {"a": 7.577, "b": 7.536, "c": 7.577, "beta": 90.03}, "sites": [["Sr", "1a", 0.0124, 0, 0.0004], ["Sr", "1a", 0.5101, 0, 0.0007], ["Sr", "1b", 0, 0.5, 0], ["Sr", "1b", 0.4917, 0.5, 0.5003], ["Ca", "1a", 0.0055, 0, 0.5004], ["Ca", "1a", 0.5027, 0, 0.5001], ["Ca", "1b", -0.0161, 0.5, 0.4996], ["Ca", "1b", 0.5023, 0.5, 0.0003], ["Mn", "2c", 0.2516, 0.2505, 0.2528], ["Mn", "2c", 0.2514, 0.2505, 0.7477], ["Mn", "2c", 0.7506, 0.2497, 0.2521], ["Fe", "2c", 0.7505, 0.2497, 0.7483], ["O", "1a", 0.2769, 0, 0.2264], ["O", "1a", 0.2748, 0, 0.7744], ["O", "1a", 0.7194, 0, 0.2726], ["O", "1a", 0.7246, 0, 0.7302], ["O", "1b", 0.2179, 0.5, 0.2873], ["O", "1b", 0.2192, 0.5, 0.7135], ["O", "1b", 0.7802, 0.5, 0.2436], ["O", "1b", 0.774, 0.5, 0.7574], ["O", "2c", 0.0012, 0.2218, 0.2742], ["O", "2c", 0.0027, 0.2252, 0.7267], ["O", "2c", 0.2757, 0.2153, 0.4999], ["O", "2c", 0.2374, 0.277, 0.0009], ["O", "2c", 0.4987, 0.2786, 0.7711], ["O", "2c", 0.5005, 0.2812, 0.2295], ["O", "2c", 0.7684, 0.2364, 0.0018], ["O", "2c", 0.732, 0.2639, 0.4993]], "relaxed_in": "r²SCAN+U (U = 1.7 eV on Mn and 2.5 eV on Fe)", "starting_structure": "a calculated one from the Materials Project"}, "values": {"mean_charges_e": {"Sr": 1.61, "Ca": 1.62, "Mn": 2.0, "Fe": 1.97, "O": -1.21}, "mean_basin_volumes_Å3": {"Sr": 14.4, "Ca": 11.3, "Mn": 6.6, "Fe": 6.5, "O": 11.6}}, "ground_state": {"method": "r²SCAN+U", "program": "our DFT code", "energy_above_hull_meV_per_atom": 40, "magnetic_order": "ferrimagnetic"}, "notes_on_the_results": {"notes": ["The remaining notes are on the crystal's structure and ground state.", "The crystal comes out as a metal with its U, which suits insulators: a U favours moments, and an order of charges or orbitals that would open a gap can be missed."]}, "run_times": {"this_property": ["Our DFT code, r²SCAN+U single point with Bader charges (40 atoms, 200 k-points, spin-polarised): 4.5 min on 16 vCPUs (AMD EPYC)."]}}